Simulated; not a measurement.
{"formula": "BiScNbO6", "space_group": "P4_2nm", "property": "Bader charges", "method": {"name": "r²SCAN, with Bader's analysis of the density", "program": "our DFT code", "known_error": "In our tests on over 100 crystals, our DFT code's and VASP's mean charges of an element differed by 0.01 e in the median, and by about 0.3 e at most, in perchlorates, where our DFT code's match a calculation with all the electrons."}, "notes": ["A Bader charge is not an oxidation state: in a salt it's usually smaller, and in an alloy it also counts how the atoms share the space.", "Our own script averages the atoms' charges, and gives any maximum of the density on a bond between two like atoms of a non-metal or metalloid to those atoms.", "Electrons between the atoms, as in an electride, count as an atom's unless the density has a maximum there.", "The values leave out spin–orbit coupling."], "caution": "The crystal's structure or ground state is in some doubt; see the notes after the results.", "structure": {"cell": {"a": 4.864, "c": 9.818}, "sites": [["Bi", "2a", 0, 0, 0], ["Sc", "2a", 0, 0, 0.3297], ["Nb", "2a", 0, 0, 0.6667], ["O", "4c", 0.1814, 0.1814, 0.5021], ["O", "4c", 0.1958, 0.1958, 0.8109], ["O", "4c", 0.2086, 0.2086, 0.1696]], "relaxed_in": "r²SCAN", "starting_structure": "a calculated one from the Alexandria database"}, "values": {"mean_charges_e": {"Bi": 2.28, "Sc": 2.15, "Nb": 2.88, "O": -1.22}, "mean_basin_volumes_Å3": {"Bi": 15.1, "Sc": 8.5, "Nb": 9.1, "O": 13.9}}, "ground_state": {"method": "r²SCAN", "program": "our DFT code", "energy_above_hull_meV_per_atom": 92, "magnetic_order": "none"}, "notes_on_the_results": {"notes": ["The remaining notes are on the crystal's structure and ground state.", "By the formula's charges, its Bi has a partly filled s shell, so in the real crystal those ions may split into two valences and open a gap. In our tests BaBiO₃, SrBiO₃ and BiO₂ were metals with one Bi site, but had gaps in lower forms with two."]}, "run_times": {"this_property": ["Our DFT code, r²SCAN single point with Bader charges (18 atoms, 384 k-points): 44 s on 4 vCPUs (AMD EPYC)."]}}